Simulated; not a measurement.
{"formula": "Lu2ZnO4", "space_group": "Fd-3m", "property": "orbital make-up of the electronic states", "method": {"name": "r²SCAN, with Löwdin's projections of the states", "program": "our DFT code", "known_error": "In our tests on 61 crystals, our DFT code and VASP agreed within 0.05 eV on a centre and 1 point on a share nine times in ten, but another choice of orbitals often changes a share by 10 to 60% of itself, and typically moves a centre by 0.1 eV, or by 0.3 for an early metal's d and 0.7 for a metal's p."}, "notes": ["Our DFT code projects the states on free atoms' orbitals, made orthogonal by Löwdin's method, and our own script averages over energy, so counts and shares are approximate.", "A shell's centre is the mean energy of the middle 80% of its filled states, over all its element's atoms, and its marks are the means around their 10% and 90% points. Its count includes its share of the bonds, so a formally empty shell has one too.", "What a shell has below the lowest energy that is counted, as in the 2s bands of N, O and F, is left out, so its count can be short.", "In our tests against measurement (in arXiv:1505.05245 and arXiv:2007.11150), r²SCAN put the d states of Zn and Cd 1.6 to 3.2 eV too high.", "Energies are from the valence-band top, and states are counted down to −12 eV, or −17 for Zn 3d. A shell may have gaps between its marks, so its centre is a mean and needn't be a level. Weight in a distant band can pull a mark far out, and the centre too.", "The shares of the highest filled and the lowest empty state are means over any states that are degenerate with them. Those within 0.3 eV can differ, since a flatter band nearby can outweigh that state.", "The d shell of Lu is wide enough to take in part of the neighbours' states, so its weight in the filled states can be too high.", "r²SCAN puts Lu's filled 4f levels too high, so their centre is too shallow, and their share of the highest filled states can be too high.", "These states are calculated without spin–orbit coupling, which would split Lu 4f.", "The remaining notes are on the crystal's structure and ground state.", "The gap in r²SCAN is typically 20 to 30% too narrow, by our tests."], "caution": "Some of these results are doubtful; see the notes after them.", "structure": {"origin_choice": 2, "cell": {"a": 9.089}, "sites": [["Lu", "16c", 0, 0, 0], ["Zn", "8b", 0.375, 0.375, 0.375], ["O", "32e", 0.2439, 0.2439, 0.2439]], "relaxed_in": "r²SCAN", "starting_structure": "a guess, made by putting other elements into a structure that a learned potential had relaxed, and scaling its cell"}, "values": {"filled_shells": {"Lu 5d": {"electrons_per_atom": 1.3, "centre_eV": -2.69, "lower_mark_eV": -4.6, "upper_mark_eV": -1.2}, "Lu 4f": {"electrons_per_atom": 14.0, "centre_eV": -1.76, "lower_mark_eV": -2.3, "upper_mark_eV": -1.1}, "Zn 3d": {"electrons_per_atom": 10.0, "centre_eV": -4.61, "lower_mark_eV": -5.0, "upper_mark_eV": -2.6}, "O 2p": {"electrons_per_atom": 5.0, "centre_eV": -2.19, "lower_mark_eV": -4.3, "upper_mark_eV": -0.6}}, "shares_within_0.3_eV_of_the_valence_band_top_percent": {"O 2p": 69, "Lu 4f": 25, "Zn 3d": 3, "Lu 5d": 1, "the rest": 2}, "shares_within_0.3_eV_of_the_conduction_band_bottom_percent": {"Lu 5d": 19, "O 2p": 4, "the rest": 77}, "shares_of_the_highest_filled_state_percent": {"O 2p": 72, "Lu 4f": 23, "Zn 3d": 3, "the rest": 1}, "shares_of_the_lowest_empty_state_percent": {"Lu 5d": 19, "the rest": 81}}, "ground_state": {"method": "r²SCAN", "program": "our DFT code", "energy_above_hull_meV_per_atom": 140, "magnetic_order": "none"}, "notes_on_the_results": {"notes": ["The rest of the states lies in shells that aren't named, such as most elements' outer s, or in no orbital, as between the atoms. At the conduction-band bottom it is so large that the named shells are a poor description. Most metals' empty p shells aren't projected on, so their neighbours' counts and shares take in part of that weight."]}, "run_times": {"this_property": ["Our DFT code, r²SCAN single point with density of states (14 atoms, 5×5×5 k-mesh, 11×11×11 k-mesh for the density of states): 9 s on 16 vCPUs (AMD EPYC)."]}}